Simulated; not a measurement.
{"formula": "Ca2SnBr6", "space_group": "R-3m", "property": "effective masses", "method": {"name": "r²SCAN+rVV10 without spin–orbit coupling or phonons, as the bare bands' conductivity masses, averaged over each edge's carriers at 300 K", "program": "The DFT code and BoltzTraP2 26.3.1", "known_error": "We have no test on bands as narrow as its holes', whose masses depend strongly on the functional, and whose real carriers often hop as small polarons, while in our tests the electrons' masses of 12 semiconductors were 8% off HSE06's."}, "notes": ["A carrier's mass is the harmonic mean over directions.", "The distance to the next band is the least at one k-point, among the states within 0.1 eV of the edge.", "Spin–orbit coupling on its heavy atoms can change the masses markedly.", "Values are capped at 50 mₑ. A heavier mass is only rough, and the interpolation's noise can make it far too light.", "Coordinates of k are in the reciprocal axes of the conventional cell.", "The remaining notes are on the crystal's structure and ground state.", "The gap of a halide in r²SCAN+rVV10 is typically 25 to 35% too narrow, by our tests."], "structure": {"cell": {"a": 4.246, "c": 56.583}, "sites": [["Ca", "6c", 0, 0, 0.445], ["Sn", "3a", 0, 0, 0], ["Br", "6c", 0, 0, 0.0843], ["Br", "6c", 0, 0, 0.1943], ["Br", "6c", 0, 0, 0.3032]], "relaxed_in": "r²SCAN+rVV10", "starting_structure": "a calculated one, made by putting other elements into a structure from the Materials Project or the Crystallography Open Database and relaxing it with the learned potential PET-OMat"}, "values": {"electron_mass_mₑ": 0.51, "electron_masses_by_direction_mₑ": {"in the ab plane": 0.34, "along c": "over 50"}, "electron_density_of_states_mass_mₑ": 0.76, "effective_density_of_conduction_states_at_300_K_per_cm3": 1.7e+19, "conduction_bottom_at": "zone-boundary point k = (0, 0, 1.5)", "distance_to_the_next_conduction_band_eV": 1.32, "hole_mass_mₑ": 3.0, "hole_masses_by_direction_mₑ": {"in the ab plane": 2.0, "along c": "over 50"}, "hole_density_of_states_mass_mₑ": 8.8, "effective_density_of_valence_states_at_300_K_per_cm3": 6.6e+20, "valence_top_at": "near k = (0.32, 0.32, 0)", "distance_to_the_next_valence_band_eV": 1.03}, "ground_state": {"method": "r²SCAN+rVV10", "program": "dft", "energy_above_hull_meV_per_atom": 19, "magnetic_order": "none"}, "notes_on_the_results": {"notes": ["Electrons, whose edge lies at the zone-boundary point k = (0, 0, 1.5): 0.34 mₑ in the ab plane and 100 along c, with a harmonic mean of 0.51. Their density-of-states mass, with all bands and valleys, is 0.76 mₑ. At the edge's own wavevector, the next band lies 1.47 eV higher. Among the states within 0.1 eV of the edge, that vertical distance falls to about 1.32 eV.", "Holes, whose edge lies at a point near k = (0.32, 0.32, 0): 2.02 mₑ in the ab plane and 4400 along c, with a harmonic mean of 3.03. Their density-of-states mass, with all bands and valleys, is 8.85 mₑ. At the edge's own wavevector, the next band lies 1.73 eV lower. Among the states within 0.1 eV of the edge, that vertical distance falls to about 1.03 eV."]}, "run_times": {"this_property": ["r²SCAN+rVV10 single point with band energies, 3 runs (9 atoms, 49 k-points): from 8 s (bands at 1 k-point) to 15 s (bands at 28 k-points) on 4 vCPUs (Intel Xeon), summing to 34 s.", "r²SCAN+rVV10 single point with band energies, 4 runs (9 atoms, 49 k-points): from 9 s (bands at 172 k-points) to 29 s (bands at 320 k-points) on 16 vCPUs (Intel Xeon), summing to 62 s.", "BoltzTraP2, band interpolation and Boltzmann transport (9 atoms, 2 bands, 450 irreducible k-points): 10 s on 4 vCPUs (Intel Xeon).", "Together these used 19 vCPU-minutes."]}}